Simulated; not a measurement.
{"formula": "Mg2RhGa3", "space_group": "P6_3/mmc", "property": "optical response and colour of a metal", "method": {"name": "r²SCAN", "program": "dft", "known_error": "In our tests on 21 metals, its reflectance near 633 nm missed the measured one by 4 percentage points in the median, but by 19 to 28 in copper, TiN and AuAl₂, and in an earlier test by 38 in VN."}, "notes": ["The spectrum is that of independent particles, without local fields or spin–orbit coupling. The free electrons' damping isn't calculated, but taken as 0.1 eV. The transitions between bands are smeared by 0.1 eV, and their lifetimes, which would smooth peaks and dips, are left out.", "A reflectance is a flat surface's at normal incidence, and the colour is that of its mirror reflection in daylight. They and ε are means over polarisations. The film is free-standing and has that mean ε, and the sunlight is AM1.5G. The sphere is far smaller than the wavelength, and a value for a range is a mean over photon energy.", "The lowest plasmon is taken as the first energy at which ε₁ rises through zero with an ε₂ under 2, or under 5 if that zero is sharp. The strongest peak of energy loss can lie far higher. Over 8 eV ε₁ often grazes zero, so the plasmon can be many eV wide, and another zero could have counted. Its energy hasn't been tested against measurement."], "structure": {"cell": {"a": 5.177, "c": 8.467}, "sites": [["Mg", "4f", "1/3", "2/3", 0.0536], ["Rh", "2a", 0, 0, 0], ["Ga", "6h", 0.8331, 0.6662, 0.25]], "relaxed_in": "r²SCAN", "starting_structure": "a calculated one from the Alexandria database"}, "values": {"unscreened_plasma_energy_of_free_electrons_eV": 5.29, "least_unscreened_plasma_energy_over_polarisations_eV": 5.11, "polarisation_of_plasmon_and_onset": "none, as they are those of the mean ε", "lowest_plasmon_eV": 15.03, "interband_onset_eV": null, "reflectance_percent": {"450 nm": 56, "550 nm": 60, "633 nm": 60, "650 nm": 59}, "permittivity_at_633_nm": {"ε1": -1.1, "ε2": 29}, "interband_ε2": {"0.5 eV": 48, "0.75 eV": 34, "1 eV": 23, "1.25 eV": 18, "1.5 eV": 20, "2 eV": 28, "3 eV": 17, "5 eV": 9.6}, "plasmonic_quality_−ε1/ε2_at_633_nm": 0.04, "colour_CIELAB": {"L*": 81, "a*": 1, "b*": 3, "C*": 3}, "sunlight_absorbed_by_an_opaque_piece_percent": 39, "daylight_through_a_10_nm_film_percent": 19, "width_of_hyperbolic_range_eV": 0.0, "absorption_of_a_small_sphere_in_water_um2_per_um3": {"400 to 700 nm": 13, "700 to 1350 nm": 5.9}, "mean_interband_ε2_from_800_to_2500_nm": 26}, "ground_state": {"method": "r²SCAN", "program": "dft", "energy_above_hull_meV_per_atom": 8, "magnetic_order": "none"}, "notes_on_the_results": {"notes": ["The free electrons' plasma energy is 5.29 eV (5.1 across c and 5.6 along c). The mean ε₁ first rises through zero at 1.38 eV, but with an ε₂ of 20 that is too damped to count as a plasmon. The lowest zero that is sharp, or has little loss, is the plasmon at 15.03 eV.", "Up to 8 eV, the mean ε₂ of the transitions between bands has a local peak of 29 at 1.9 eV. It is already over 1 at 0.3 eV, the lowest energy that is looked at, so no onset is given. A clear window, in which it stays under 1 just above the plasmon, is looked for only where the plasmon lies under 5 eV.", "At 633 nm, by axis, ε is −2.4 + 31i across c and 1.5 + 25i along c. Depending on the polarisation, it reflects 62% across c and 56% along c, a contrast of 6 points.", "Between 0.5 and 5 eV, a small sphere of it in water absorbs with its most prominent peak at 1.36 eV, where its cross-section for each volume is 7.8 μm² per μm³ and ε is −3.0 + 13i for the polarisation that absorbs most. By 5 eV that cross-section has risen further, to 54. The sphere's plasmon needs ε₁ near −3.5 and a small ε₂.", "From 1.90 eV to 2.02 eV, ε₁ is negative for one polarisation and positive for another, and that is the widest of several such stretches. But to count as hyperbolic it has to be larger in size than ε₂ in both, and no such range is 0.05 eV wide. Within that stretch it comes nearest at 1.95 eV, where ε is −2.1 + 31i across c and 1.8 + 25i along c."]}, "run_times": {"this_property": ["r²SCAN single point with independent-particle optics (12 atoms, 405 k-points, 147 bands, k·p interpolation between the k-points): 86 s on 4 vCPUs (AMD EPYC)."]}}